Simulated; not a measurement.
{"formula": "NiCo5O12", "space_group": "P-1", "property": "magnetic ground state among collinear orders", "method": {"name": "r²SCAN+U+rVV10 (U = 2.4 eV on Ni and 2.3 eV on Co)", "program": "dft", "known_error": "On oxides and halides with a U in our tests, it told rightly whether a magnet has a net moment or is an antiferromagnet in 158 of 184, missed measured ordered moments by 0.3 μB on average, and gave an order to 10 of 11 that really have none. Its competing phases and elements may have used one too. Put on one zero, their energies agreed within 0.13 meV per atom in nine of ten, but about one magnetic run in fifty ended in another state."}, "notes": ["The moments are spins alone, and a site's is that within a sphere whose radius is about 0.4 of its atom's shortest bond.", "A label such as Co1 counts that element's sites, in the structure's order.", "The crystal's structure is within 0.1 Å of space group C2/m.", "In our tests on oxides, the gap in r²SCAN with a U missed measured ones by 0.5 eV on average, and was about as often too wide as too narrow.", "With a U, an order of the d orbitals can distort a crystal far more than it really does."], "caution": "Some of these results are doubtful; see the notes after them.", "structure": {"cell": {"a": 4.837, "b": 4.837, "c": 8.832, "alpha": 79.57, "beta": 84.75, "gamma": 60.48}, "sites": [["Ni", "1a", 0, 0, 0], ["Co", "1g", 0, 0.5, 0.5], ["Co", "2i", 0.3335, 0.3335, 0], ["Co", "2i", 0.3333, 0.8334, 0.5], ["O", "2i", 0.0002, 0.8689, 0.3927], ["O", "2i", 0.0005, 0.7025, 0.8932], ["O", "2i", 0.3302, 0.6339, 0.1076], ["O", "2i", 0.3331, 0.0351, 0.8932], ["O", "2i", 0.333, 0.4645, 0.6074], ["O", "2i", 0.3336, 0.2022, 0.3926]], "relaxed_in": "r²SCAN+U+rVV10 (U = 2.4 eV on Ni and 2.3 eV on Co)", "starting_structure": "a calculated one from the Materials Project"}, "values": {"magnetic_order": "antiferromagnetic", "kind_of_order_is_decided_in_this_method": true, "net_moment_μB_per_formula_unit": 0.0, "site_moments_μB": {"Co1": [1.03, -1.03], "Co2": [1.03, -1.03], "Co3": [1.03, -1.03], "O3": [0.04, -0.04]}, "list_of_orders": [{"order": "the ground state's order (spins opposed in 2/3 of the Co–Co pairs at 2.80 Å and 1/3 at 4.64 Å)", "energy_meV_per_magnetic_atom": -15.8}, {"order": "spins opposed in 2/3 of the Co–Co pairs at 2.80 Å and half at 4.64 Å", "energy_meV_per_magnetic_atom": -15.7}, {"order": "spins opposed in 2/3 of the Co–Co pairs at 2.80 Å and 2/3 at 4.64 Å", "energy_meV_per_magnetic_atom": -15.7}, {"order": "spins opposed in 3/4 of the Co–Co pairs at 2.80 Å and half at 4.64 Å", "energy_meV_per_magnetic_atom": -15.4}, {"order": "parallel spins", "energy_meV_per_magnetic_atom": 0}]}, "ground_state": {"method": "r²SCAN+U+rVV10", "program": "dft", "energy_above_hull_meV_per_atom": 193}, "notes_on_the_results": {"notes": ["By their coarse meshes of k-points, the list's energies can be several meV off.", "The crystal's relaxation began in space group C2/m with 18 atoms in the primitive cell, and didn't keep that symmetry.", "Spins are parallel out to 2.79 Å, and opposed in all of the Co1–Co3 pairs at 2.81 Å and in all of the Co3–Co3 pairs at 2.81 Å. The spins form alternating (−1 1 1) layers, 2.4 Å apart.", "This is the lowest state found from 41 collinear starts. The list's distances and energies, per Co, are from rougher runs with fewer k-points, on the structure relaxed from parallel spins. With the two compared states relaxed and with the full k-points, this state lies 17.5 meV per Co below parallel spins. The list leaves out further states, from −12.5 up.", "The electrons with a U may settle in several states, and this is the lowest that a search found in this cell. The orbitals with a U have less symmetry than the starting structure, and the atoms were free to follow. A run that starts from free atoms' orbitals, with high parallel spins, ends instead in a metal with moments of 2.4 μB. That lies 176 meV per atom above the lowest state that a search of the orbitals finds, with both on a starting guess that a learned potential had relaxed and DFT hadn't."]}}